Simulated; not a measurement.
{"formula": "InP", "space_group": "F-43m", "property": "the electronic and static permittivities, Born charges and optical vibrations at Γ", "method": {"name": "the dielectric response, starting from the crystal as relaxed in HSE06+D3", "program": "our DFT code", "run_in": "HSE06+D3", "as_run": ["Our DFT code calculated the response to a field and the vibrations at Γ by perturbation theory in HSE06+D3, for the relaxed crystal."], "by_quantity": ["birefringence: HSE06+D3, of the electrons alone, at long wavelengths; in size", "refractive index: HSE06+D3, of the electrons alone, at long wavelengths"], "in_general": "Perturbation theory gives the electronic permittivity and, except in most magnets, the Born charges. Where it can't take the ground state's functional, another stands in. Harmonic vibrations give the ions' part. Against measurements, r²SCAN's electronic permittivity was typically 5% off (HSE06's 2%), at worst 31% high or 66% low, and the top frequency 3%. Across 120 crystals, r²SCAN's static permittivity was typically 4% off below 20, and 21% above. Our DFT code gives the electrons' response and force constants. A repeat uses VASP. Our own scripts take slopes where runs give only forces or Berry phases, impose symmetry and sum rules, find the modes, and apply Gonze and Lee's formulas."}, "notes": ["Our DFT code calculated the response to a field and the vibrations at Γ by perturbation theory in HSE06+D3, for the relaxed crystal."], "values": {"electronic_permittivity": 8.87, "static_permittivity": 11.5, "refractive_index": 2.979, "birefringence": 0, "lowest_optical_vibration_at_Γ_in_cm⁻¹": 315, "highest_vibration_at_Γ_without_the_longitudinal_shift_in_cm⁻¹": 315, "highest_vibration_at_Γ_with_the_longitudinal_shift_in_cm⁻¹": 358}, "structure": {"cell": {"a": 5.831}, "sites": [["In", "4a", 0, 0, 0], ["P", "4c", 0.25, 0.25, 0.25]], "relaxed_in": "HSE06+D3", "starting_structure": "a measured one from the Crystallography Open Database"}, "notes_on_the_results": {"notes": ["Electronic permittivity ε∞, with the ions held: 8.87. Well below the gap and above the vibrations, the mean gives a refractive index of 2.979.", "Born charges in e, as means over directions: In +2.52, P −2.52.", "Static permittivity, with the ions free and the cell held: 11.5. The ions' part comes from the vibration at 315 cm⁻¹, whose kinetic energy is 79% P and 21% In.", "Optical vibrations at Γ, without the longitudinal shift, in cm⁻¹: 315* (×3). Those marked * are infrared-active. With the field that a long polar wave brings, the highest frequency in any direction is 358 cm⁻¹."]}, "run_times": {"this_calculation": ["Our DFT code, HSE06+D3 DFPT Γ-point phonons with their ground state (2 atoms, 432 k-points): 39 s on 16 vCPUs (Intel Xeon).", "Our DFT code, HSE06 single point (2 atoms, 6×6×6 k-mesh): 4 s on 16 vCPUs (Intel Xeon).", "Our DFT code, HSE06 DFPT permittivity and Born charges with their ground state (2 atoms, 6×6×6 k-mesh, 8×8×8 non-uniform k-mesh for the field's response in a reduced basis, 3×3×3 k-mesh for the exact exchange in that response): 28 s on 16 vCPUs (Intel Xeon).", "Together these used 19 vCPU-minutes."]}}